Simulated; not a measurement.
{"formula": "RbAuI2", "space_group": "R-3m", "property": "spin–orbit splittings at the band edges", "method": {"name": "r²SCAN with spin–orbit coupling", "program": "dft", "known_error": "In our tests on 11 semiconductors with no atom heavier than tellurium, r²SCAN's split-off energies were typically 5% under the measured ones (in Carrier and Wei, arXiv:cond-mat/0403409), while its gaps are usually too narrow, and its spin splittings have had only one test against measurement (Sakano et al., arXiv:1205.3005)."}, "notes": ["The bands, and so the gap, were made self-consistent with spin–orbit coupling, with no atom moved.", "The crystal has an inversion, which with time reversal keeps every level twofold, so no band's spins are split.", "Coordinates of k are in the reciprocal axes of the conventional cell.", "The remaining notes are on the crystal's structure and ground state.", "In our tests on compounds of Rh, Ir, Pd, Pt or Au with oxygen or a halogen, the gap in r²SCAN+rVV10 was typically 30 to 50% narrower than HSE06's, which may itself be too wide.", "With spin–orbit coupling a gap in r²SCAN+rVV10 is usually too narrow, so it needn't be nearer the real one than the gap without."], "values": {"r²SCAN_gap_without_the_coupling_eV": 3.49, "r²SCAN_gap_with_the_coupling_eV": 3.11, "valence_top_at": "zone-boundary point k = (0, 0, 1.5)", "conduction_bottom_at": "Γ", "valence_spin_splitting_meV": 0, "valence_spin_splitting_coefficient_α_eV_Å": 0, "conduction_spin_splitting_meV": 0, "conduction_spin_splitting_coefficient_α_eV_Å": 0}, "structure": {"cell": {"a": 5.75, "c": 24.418}, "sites": [["Rb", "3a", 0, 0, 0], ["Au", "3b", 0, 0, 0.5], ["I", "6c", 0, 0, 0.3955]], "relaxed_in": "r²SCAN+rVV10", "starting_structure": "a calculated one from the Alexandria database"}, "ground_state": {"method": "r²SCAN+rVV10", "program": "dft", "energy_above_hull_meV_per_atom": 169, "magnetic_order": "none"}, "notes_on_the_results": {"notes": ["Without the coupling, neither edge is a threefold level that lies clear of the other bands, so no split-off energy is given.", "The remaining notes are on the crystal's structure and ground state.", "Another structure of this formula, one from our own calculations in space group I4/mcm, lies 127 meV per atom below the crystal."]}, "run_times": {"this_property": ["r²SCAN single point, 2 runs (4 atoms): 6 s (49 k-points) and 11 s (196 k-points) on 4 vCPUs (Intel Xeon).", "r²SCAN single point with band energies, 3 runs (4 atoms, 49 k-points): from 6 s (bands at 7 k-points) to 9 s (bands at 39 k-points) on 4 vCPUs (Intel Xeon), summing to 22 s.", "r²SCAN+SOC single point with band energies (4 atoms, 49 k-points, with a search for the band edges over many further k-points): 6 s on 16 vCPUs (Intel Xeon).", "Together these used 4.2 vCPU-minutes."]}}